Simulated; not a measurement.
{"formula": "IrSiS", "space_group": "P2_1/c", "property": "doping limits", "method": {"name": "r²SCAN supercells of the charged native defects, at one k-point, corrected for their size, and set against HSE06's band edges", "program": "VASP 6.6.1, with our DFT code for the band edges and the permittivity, and pydefect 0.10.1 for the correction", "known_error": "Where two crystals' limits differed by 0.75 eV or more, the one with the lower value had reached the higher measured carrier density in 26 of 26 p-type pairs, mostly against three oxides, and 36 of 47 n-type ones, and in wide gaps the limits can be too hopeful by 0.7 eV or more."}, "notes": ["A limit is the Fermi level at which the first of these native defects costs nothing, and says nothing of whether a dopant dissolves or is shallow.", "The remaining notes are on the crystal's structure and ground state.", "The gap in r²SCAN is typically 20 to 30% too narrow, by our tests."], "structure": {"cell": {"a": 5.861, "b": 5.896, "c": 5.954, "beta": 111.6}, "sites": [["Ir", "4e", 0.2283, 0.005, 0.2079], ["Si", "4e", 0.1606, 0.1304, 0.8164], ["S", "4e", 0.3392, 0.6126, 0.1355]], "relaxed_in": "r²SCAN", "starting_structure": "a guess, made by putting other elements into another crystal's structure, and relaxing or resizing it with learned potentials"}, "values": {"host_band_gap_eV": 1.81, "p_type_limit_above_valence_band_eV": 0.22, "n_type_limit_below_conduction_band_eV": -0.42, "growth_for_these_limits": "the best for each doping"}, "ground_state": {"method": "r²SCAN", "program": "our DFT code", "energy_above_hull_meV_per_atom": 0, "magnetic_order": "none"}, "notes_on_the_results": {"notes": ["The limits are from vacancies of Ir, Si and S; the vacancy of a whole SiS group; interstitial Ir, Si and S; the antisites Ir on Si, Ir on S, Si on Ir, Si on S, S on Ir and S on Si. Net charges are in brackets, with any spin. The elements' usual charges are no guide here, so each is taken with its electrons paired at growing charges of both signs, up to one that is too great for it, and beyond 4 only as far as its ions' full charges lead. Unpaired electrons are tried where one of those states has a level for them. A listed state needn't be the defect's stable one anywhere in the gap, and at a high charge may include carriers that the host traps beside it. A defect that rebuilds its bonds in a way that wasn't calculated may cost less, which would make a limit too hopeful. No group was calculated as an interstitial. The supercell has 72 atoms, and its images lie 11.2 Å apart. There, at one mean-value k-point, away from Γ, VASP relaxed 195 defect structures with PBEsol, and then, with r²SCAN, each defect's best at each charge that it held. A relaxation stops, often at its first step in the second functional, once it is predicted to gain under 4 meV more in the first or 8 meV in the second, and that gain is counted. One that runs out of steps may have up to 50 meV left. The size correction (after Kumagai and Oba) uses a static permittivity of 15.9 to 17.2 by axis.", "Aligned by the mean electrostatic potential, HSE06's valence-band top lies 0.35 eV below r²SCAN's, and its conduction-band bottom 0.18 eV above r²SCAN's, whose gap is 1.28 eV with the supercell's settings. These values leave out spin–orbit coupling, which narrows the ground state's gap by 0.08 eV. The chemical potentials are bounded by the crystal's competing phases, calculated in our DFT code with r²SCAN at 0 K. Any lower form of its own formula is ignored.", "p-type limit: 0.22 eV, counted from the valence-band top into the gap. With the Fermi level there, S on Si (2+) costs nothing. By HSE06's edges that is too near the edge to tell whether p-type doping is hindered. This is in the growth that favours p-type doping most, with chemical potentials, counted from the elements at 0 K, of −0.58 eV for Ir, −0.88 eV for Si and −0.70 eV for S, in equilibrium with solid SiS₂ from the Materials Project and solid IrSi from the Materials Project.", "In that growth, with the Fermi level at the valence-band top, the formation energies, in the order in which the donors would pin it, are −0.43 eV for S on Si (2+), 0.43 eV for S on Si (+, spin 1/2), 2.30 eV for interstitial Si (4+), 3.22 eV for Si on S (4+), 1.66 eV for the S vacancy (2+), 2.63 eV for interstitial Si (3+, spin 1/2), 3.89 eV for interstitial Ir (4+, spin 1/2), 3.18 eV for Si on Ir (3+), 5.67 eV for Ir on S (5+), 4.56 eV for interstitial S (4+), 3.42 eV for Ir on Si (3+), 3.65 eV for interstitial Ir (3+), 4.93 eV for Ir on S (4+, spin 1/2), 2.59 eV for Ir on Si (2+, spin 1/2), 2.64 eV for interstitial Si (2+), 4.01 eV for interstitial S (3+, spin 1/2), 4.07 eV for Ir on S (3+, spin 1), 2.73 eV for Si on Ir (2+, spin 1/2), 3.14 eV for Si on S (2+), 3.62 eV for interstitial S (2+), 3.67 eV for interstitial Ir (2+, spin 1/2), 3.86 eV for the Si vacancy (2+), 4.17 eV for the SiS vacancy (2+), 2.10 eV for S on Ir (+), 2.23 eV for the S vacancy (+, spin 1/2), 2.46 eV for Si on Ir (+), 2.69 eV for the Ir vacancy (+), 2.73 eV for Ir on Si (+), 2.98 eV for Si on S (+, spin 1/2), 3.21 eV for Ir on S (+, spin 1), 3.31 eV for the Si vacancy (+, spin 1/2), 3.97 eV for interstitial Si (+, spin 1/2), 4.04 eV for interstitial S (+, spin 1/2), 4.20 eV for interstitial Ir (+) and 4.60 eV for the SiS vacancy (+, spin 1/2). Where a defect costs more at a greater charge, by these energies it never takes that charge with the Fermi level in the gap. S on Si (2+) has 3 Ir at 2.27 to 2.30 Å and 1 S at 2.38 Å, where Si had 1 S at 2.27 Å and 3 Ir at 2.32 to 2.37 Å.", "n-type limit: −0.42 eV, counted from the conduction-band bottom into the gap, and so inside the band. Only with the Fermi level there would Si on S (2−) and S on Si (3−, spin 1/2) cost nothing. This is in the growth that favours n-type doping most, with chemical potentials, counted from the elements at 0 K, of −0.52 eV for Ir, −1.01 eV for Si and −0.63 eV for S, in equilibrium with solid SiS₂ from the Materials Project.", "In that growth, with the Fermi level at the conduction-band bottom, the formation energies, in the order in which the acceptors would pin it, are 0.85 eV for Si on S (2−), 1.27 eV for S on Si (3−, spin 1/2), 1.73 eV for S on Si (4−), 0.96 eV for S on Si (2−), 2.72 eV for the Si vacancy (4−), 2.11 eV for S on Ir (3−), 2.13 eV for the Si vacancy (3−, spin 1/2), 0.92 eV for S on Si (−, spin 1/2), 3.00 eV for Ir on S (3−), 5.05 eV for the SiS vacancy (5−, spin 1/2), 4.15 eV for the SiS vacancy (4−), 2.08 eV for the Si vacancy (2−), 3.23 eV for Si on Ir (3−), 3.25 eV for the S vacancy (3−, spin 1/2), 3.45 eV for Ir on Si (3−), 3.49 eV for the Ir vacancy (3−), 2.59 eV for Ir on S (2−, spin 1/2), 4.06 eV for the SiS vacancy (3−, spin 1/2), 2.79 eV for Ir on Si (2−, spin 1/2), 2.87 eV for the S vacancy (2−), 4.46 eV for interstitial Ir (3−), 3.02 eV for the Ir vacancy (2−, spin 1/2), 1.56 eV for Si on S (−, spin 1/2), 3.94 eV for interstitial Ir (2−, spin 1/2), 4.02 eV for the SiS vacancy (2−, spin 1), 2.19 eV for S on Ir (−), 4.43 eV for interstitial S (2−), 4.74 eV for interstitial Si (2−), 2.39 eV for Ir on S (−), 2.65 eV for the Si vacancy (−, spin 1/2), 2.74 eV for Ir on Si (−), 2.76 eV for the S vacancy (−, spin 1/2), 2.86 eV for the Ir vacancy (−), 2.97 eV for Si on Ir (−), 3.66 eV for interstitial Ir (−), 4.47 eV for the SiS vacancy (−, spin 1/2) and 4.51 eV for interstitial S (−, spin 1/2). Where a defect costs more at a greater charge, by these energies it never takes that charge with the Fermi level in the gap. Si on S (2−) has 1 Si at 2.33 Å and 3 Ir at 2.44 to 2.47 Å, where S had 1 Si at 2.27 Å and 3 Ir at 2.44 to 2.48 Å.", "The Ir vacancy (3+), the Ir vacancy (2+), the Si vacancy (4+), the Si vacancy (3+), the S vacancy (4+), the S vacancy (3+), the SiS vacancy (4+), the SiS vacancy (3+), Ir on S (2+), Si on S (6+), Si on S (3+), Si on S (5+), S on Ir (3+), S on Ir (2+), S on Si (4+) and S on Si (3+) are left out, since each doesn't hold that charge here, and takes electrons from the valence band or from distant atoms. The S vacancy (4−), interstitial Si (4−), interstitial Si (−), interstitial Si (3−), interstitial S (4−), interstitial S (3−), Si on Ir (2−), Si on S (4−), Si on S (3−), S on Ir (5−), S on Ir (2−), S on Ir (4−), S on Si (6−) and S on Si (5−) are left out, since each doesn't hold that charge here, and gives electrons to the conduction band or to distant atoms. Whether a defect holds a charge was tested only in PBEsol or r²SCAN, so a state that is left out might be held with the Fermi level between r²SCAN's band edge and HSE06's. Both limits lie beyond r²SCAN's own band edges, so such a state could pin the Fermi level sooner. A hole or an electron in a wide orbital that is made of a band's own states is taken to move with that band's edge from r²SCAN to HSE06. The formation energies above include that change, which is 0.69 eV for the Si vacancy (2+), 0.18 eV for interstitial Si (+, spin 1/2), 0.69 eV for interstitial S (4+), 0.35 eV for interstitial S (3+, spin 1/2), 0.69 eV for Ir on Si (3+), 0.35 eV for Ir on S (3+, spin 1), 1.38 eV for Ir on S (5+), 1.04 eV for Ir on S (4+, spin 1/2), 0.69 eV for Si on Ir (3+), 0.35 eV for Si on Ir (2+, spin 1/2), 1.38 eV for Si on S (2+), 0.69 eV for Si on S (4+), 1.04 eV for Si on S (+, spin 1/2), 0.37 eV for the Ir vacancy (3−), 0.18 eV for the Ir vacancy (2−, spin 1/2), 0.37 eV for the S vacancy (2−), 0.18 eV for the S vacancy (−, spin 1/2), 0.55 eV for the S vacancy (3−, spin 1/2), 0.18 eV for the SiS vacancy (3−, spin 1/2), 0.55 eV for the SiS vacancy (5−, spin 1/2), 0.37 eV for interstitial Ir (3−), 0.37 eV for interstitial S (2−), 0.18 eV for interstitial S (−, spin 1/2), 0.37 eV for Ir on Si (3−), 0.37 eV for Ir on S (3−) and 0.18 eV for Ir on S (2−, spin 1/2)."]}, "run_times": {"this_property": ["Our DFT code, r²SCAN single point (12 atoms, 48 k-points): 5 s on 4 vCPUs (AMD EPYC).", "Our DFT code, HSE06 single point with band energies (12 atoms, 80 k-points, bands at 7 k-points): 2.7 min on 16 vCPUs (Intel Xeon).", "Our DFT code, r²SCAN single point with band energies (12 atoms, 96 k-points, bands at 4 k-points): 16 s on 4 vCPUs (Intel Xeon).", "Our DFT code, r²SCAN DFPT Γ-point phonons, permittivity and Born charges with their ground state (12 atoms, 128 k-points, further k-points of its own for the field's response): 1.7 min on 16 vCPUs (AMD EPYC).", "pydefect, finite-size charge corrections, 280 runs: 2 to 4 s each on 4 vCPUs, summing to 10 min.", "Its runs, timed or not, include those on the perfect crystal, and any on an element, but not those behind its hull of competing phases."]}}